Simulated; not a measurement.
{"formula": "TiNb2O6", "space_group": "C2", "property": "magnetic ground state among collinear orders", "method": {"name": "r²SCAN+U (U = 1.4 eV on Ti)", "program": "dft", "known_error": "On oxides and halides with a U in our tests, it told rightly whether a magnet has a net moment or is an antiferromagnet in 158 of 184, missed measured ordered moments by 0.3 μB on average, and gave an order to 10 of 11 that really have none. Its competing phases and elements may have used any of our builds. Put on one zero, their energies agreed within 0.13 meV per atom in nine of ten, but about one magnetic run in fifty ended in another state."}, "notes": ["The moments are spins alone, and a site's is that within a sphere whose radius is about 0.4 of its atom's shortest bond.", "A label such as Ti1 counts that element's sites, in the structure's order.", "A U can give moments to a compound with one d electron that really has none, as it does the metal SrVO₃, and VO₂, whose ions really pair.", "With a U, an order of the d orbitals can distort a crystal far more than it really does."], "caution": "Some of these results are doubtful; see the notes after them.", "values": {"magnetic_order": "antiferromagnetic", "kind_of_order_is_decided_in_this_method": true, "net_moment_μB_per_formula_unit": 0.0, "site_moments_μB": {"Ti1": [0.65, -0.65], "Ti2": [0.5, -0.5], "Nb4": [0.06, -0.06], "Nb1": [0.11, -0.11], "Nb3": [0.23, -0.23], "Nb2": [0.09, -0.09]}, "list_of_orders": [{"order": "parallel spins (0.3 μB on Nb)", "energy_meV_per_magnetic_atom": 0}, {"order": "spins opposed in none of the Nb3–Ti2 pairs at 2.95 Å, none at 3.06 Å, none of the Nb2–Ti2 pairs at 3.09 Å, all of the Nb4–Ti1 pairs at 3.14 Å, none of the Nb1–Ti2 pairs at 3.62 Å, none of the Nb4–Ti2 pairs at 3.64 Å and none of the Nb3–Nb4 pairs at 3.69 Å (0.3 μB on Nb)", "energy_meV_per_magnetic_atom": 22}, {"order": "spins opposed in none of the Nb3–Ti2 pairs at 2.95 Å, all at 3.06 Å, none of the Nb2–Ti2 pairs at 3.09 Å, none of the Nb4–Ti1 pairs at 3.14 Å, none of the Nb1–Ti2 pairs at 3.62 Å, half of the Nb4–Ti2 pairs at 3.64 Å and all of the Nb3–Nb4 pairs at 3.69 Å", "energy_meV_per_magnetic_atom": 42}, {"order": "spins opposed in all of the Nb3–Ti2 pairs at 2.95 Å, none at 3.06 Å, all of the Nb2–Ti2 pairs at 3.09 Å and all of the Nb1–Ti2 pairs at 3.62 Å", "energy_meV_per_magnetic_atom": 46}]}, "structure": {"cell": {"a": 15.148, "b": 8.65, "c": 4.65, "beta": 91.42}, "sites": [["Ti", "2a", 0, 0, 0], ["Ti", "4c", 0.1677, 0.4769, 0.5112], ["Nb", "2a", 0, 0.3621, 0], ["Nb", "2b", 0, 0.6944, 0.5], ["Nb", "4c", 0.1543, 0.1553, 0.5047], ["Nb", "4c", 0.1793, 0.811, 0.9998], ["O", "4c", 0.0549, 0.5024, 0.2733], ["O", "4c", 0.0555, 0.1724, 0.2407], ["O", "4c", 0.0584, 0.8256, 0.2389], ["O", "4c", 0.1023, 0.3186, 0.7579], ["O", "4c", 0.1103, 0.6614, 0.7406], ["O", "4c", 0.1125, 0.9843, 0.7862], ["O", "4c", 0.22, 0.9798, 0.2731], ["O", "4c", 0.2214, 0.3136, 0.2446], ["O", "4c", 0.2239, 0.6528, 0.265]], "relaxed_in": "r²SCAN+U (U = 1.4 eV on Ti)", "starting_structure": "a calculated one from the Alexandria database"}, "ground_state": {"method": "r²SCAN+U", "program": "dft", "energy_above_hull_meV_per_atom": 45}, "notes_on_the_results": {"notes": ["By their coarse meshes of k-points, the list's energies can be several meV off.", "The crystal's relaxation began in space group P321 with 27 atoms in the primitive cell, and didn't keep that symmetry.", "Spins are parallel out to 4.65 Å, and opposed in all of the Ti2–Ti2 pairs at 5.00 Å and in none at 5.08 Å. The spins form alternating (010) layers, 4.3 Å apart.", "This is the lowest state found from 48 collinear starts. The list's distances and energies, per Ti, are from rougher runs with fewer k-points, on the structure relaxed from parallel spins. The order that ends lowest has all of Nb3–Ti2 at 2.95 Å and none at 3.06 Å opposed. With the two compared states relaxed and with the full k-points, this state lies 7.9 meV per Ti below parallel spins. The list leaves out further states, from +61 up.", "The electrons with a U may settle in several states, and this is the lowest that a search found in this cell. The orbitals with a U have less symmetry than the starting structure, and the atoms were free to follow.", "The crystal comes out as a metal with its U, which suits insulators: a U favours moments, and an order of charges or orbitals that would open a gap can be missed."]}}